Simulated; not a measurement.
{"formula": "Y3NTe3", "space_group": "P2_1/c", "property": "band gap", "method": {"name": "HSE06, without phonons or spin–orbit coupling, but for the values that name the coupling", "program": "dft", "known_error": "In our tests on 150 semiconductors to which it gave 1 to 4 eV, HSE06 missed the measured gap by 0.3 eV on average, and was up to about 1 eV too narrow in ionic ones."}, "notes": ["The change that spin–orbit coupling makes to the gap is from HSE06 made self-consistent with it.", "HSE06's band edges weren't searched for again with the coupling, so its gap with that may really be narrower.", "In our tests on 16 gaps under 4 eV, HSE06 with the coupling was 0.2 eV narrower than measured on average, and it can be 1 eV narrower in an ionic crystal.", "Coordinates of k are in the reciprocal axes of the conventional cell."], "caution": "The crystal's structure or ground state is in some doubt; see the notes after the results.", "values": {"band_gap_eV": 1.79, "gap_type": "indirect, but nearly direct", "valence_top_at": "Γ", "conduction_bottom_at": "zone-boundary point k = (0.5, 0, 0)", "least_direct_gap_eV": 1.82, "least_direct_gap_at": "Γ", "band_gap_with_spin_orbit_eV": 1.6, "gap_type_with_spin_orbit": "indirect", "least_direct_gap_with_spin_orbit_eV": 1.64}, "structure": {"cell": {"a": 8.086, "b": 11.914, "c": 8.629, "beta": 108.86}, "sites": [["Y", "4e", 0.1028, 0.0236, 0.3622], ["Y", "4e", 0.2668, 0.7095, 0.1547], ["Y", "4e", 0.3391, 0.0882, 0.7952], ["N", "4e", 0.1734, 0.5349, 0.1238], ["Te", "4e", 0.0083, 0.234, 0.6871], ["Te", "4e", 0.2757, 0.5202, 0.5862], ["Te", "4e", 0.4536, 0.1916, 0.517]], "relaxed_in": "r²SCAN+rVV10", "starting_structure": "a calculated one from the Materials Project"}, "ground_state": {"method": "r²SCAN+rVV10", "program": "dft", "energy_above_hull_meV_per_atom": 0, "band_gap_eV": 1.44, "band_gap_with_spin_orbit_eV": 1.28, "magnetic_order": "none"}, "notes_on_the_results": {"notes": ["The remaining notes are on the crystal's structure and ground state.", "The ground state's band edges weren't searched for again with spin–orbit coupling, so its gap with that may be too wide."]}, "run_times": {"this_property": ["HSE06 single point with band energies (28 atoms, 12 k-points, bands at 5 k-points): 49 s on 32 vCPUs (AMD EPYC).", "HSE06 single point with band energies (28 atoms, 6 k-points, bands at 1 k-point): 39 s on 16 vCPUs (AMD EPYC).", "HSE06+SOC single point with band energies (28 atoms, 6 k-points, bands at 1 k-point): 7.5 min on 32 vCPUs (Intel Xeon).", "Together these used 4.6 vCPU-hours."]}}